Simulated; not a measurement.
{"subject": "Diffusion of O along the coincidence interface of Al(111) with Ti-terminated TiN(111)", "series": ["Solutes and the host's own atoms diffusing along the coincidence interface of Al(111) with Ti-terminated TiN(111), in which the moving element changes", "Diffusion of O along interfaces of Al (fcc), in which the liner or cap changes"], "method": "Plane-wave PAW r²SCAN, at a cutoff of 540 eV, with no spin–orbit coupling, zero-point energy, tunnelling or entropy. The periodic cell has 161 sites and one defect, 10.2 Å from its images. Its size is fixed, as are the atoms at its second interface, 13.9 Å away through the Al and 9.6 Å on the other side. The perfect crystal's cell has 108 sites, and meshes that are about as dense. A learned potential proposed the defect's forms and the hops between them, some of several atoms at once, from 4.5 Å into the Al, where heights are negative, to 1.0 Å beyond the interface. The guest wasn't tried on the sites of the TiN or inside that, where it may lie lower. An optimiser of ours then relaxed on r²SCAN's forces the forms that might be lowest, and the forms and saddles of the lowest routes, aiming at 0.03 eV/Å, on 4 k-points and with a Gaussian smearing of 0.25 eV. Those runs had no spin. Hops in which atoms pass from site to site in a ring round the cell were left out. Each relaxed hop was traced from end to end, in steps that move no atom by more than about 1 Å, so a short one may have no points but its ends and its top. No frequencies were calculated. Each energy is a single point on 28 k-points, with a search for lower electronic states, extrapolated from a smearing of 0.15 eV. There the program solves a few k-points and interpolates to the rest, and the search's trials take a coarser mesh. The other methods are such single points on r²SCAN's deciding structures, on 28 k-points, scaled to their own volume of Al: PBEsol (510 eV, lengths × 1.0048) and RPBE (510 eV, lengths × 1.0177). Lengths, charges and moments are r²SCAN's. A route is a chain of hops that carries O on without end, at least partly along the named direction, and its migration barrier is its highest point over that defect's lowest form. Each activation energy counts from the lowest state in its own cell, so where the interface binds the mover it can have a higher one than the crystal and still carry more. An activation energy adds the cost of forming that defect from the lowest state of O in the same cell, with the host's atoms taken from or given to the perfect crystal. O was made to travel only as an interstitial.", "known_errors": "In random cases without a gap, a second search, twice as hard and on another potential, changed the easiest direction's value by 0.03 eV on average (2% of the mean value), and by over 0.1 eV in 4 of 32, and the other direction's by 0.02 eV on average (1% of the mean value), and by over 0.1 eV in 3 of 32. In tests, mostly of metals' grain boundaries, a new search in a cell of about twice the area changed the easiest direction's value by 0.15 eV on average (8% of the mean value), and by over 0.1 eV in 7 of 12, and the other direction's by 0.13 eV on average (6% of the mean value), and by over 0.1 eV in 3 of 11. One ordered boundary or interface at 0 K isn't a real one, which is more disordered and has many routes.", "lab_check": "This sort missed its lab check, of activation energies along wires' interfaces. Differences between liners or caps were off by 0.39 eV, or 128% of their measured size. Real liners and caps are often amorphous, and ours are crystals.", "clean_interface": {"method": "r²SCAN", "surface_cells_of_wire_and_partner": [13, 12], "angle_between_their_shortest_lattice_vectors_deg": 16.1, "wire_strain_percent": 0, "partner_principal_strains_percent": [-1.7, -1.7], "wire_thickness_A": 13.9, "partner_thickness_A": 9.6, "wire_atoms_in_a_full_layer": 13, "wire_atoms_added_at_the_interface": -1, "wires_outer_layers": [{"atoms": 12, "spacing_from_the_partners_first_layer_A": 2.22}], "pairs_across_the_interface": {"Al-N": {"shortest_A": 3.73}, "Al-Ti": {"shortest_A": 2.75, "within_3.37_A": {"pairs_per_nm2": 40.1, "mean_A": 2.79}}}, "work_of_parting_one_layer_within_the_wire_J_m2": 1.79, "found_by": "learned potentials' searches over translations and the number of the wire's atoms, with the lowest forms relaxed in r²SCAN. The orientation and termination were chosen, and the interface was kept sharp."}, "in_the_perfect_crystal": [{"defect": "O on a site", "searched": {"PET-MAD": {"starts": 5, "forms": 1}, "r²SCAN": {"forms": 1}}, "forms": [{"form": "A", "O": {"neighbours_A": {"Al": [1.79, 1.8, 1.8]}, "next_atom_beyond_those_A": 3.31, "Voronoi_volume_A3": 13.9, "from_the_nearest_Al_site_A": 1.72}, "over_the_lowest_form_eV": {"r²SCAN": 0.0}}], "lowest_form_over_the_lowest_state_of_O_here_eV": {"r²SCAN": 0.62, "PBEsol": 0.69, "RPBE": 0.5}}, {"defect": "O as an interstitial", "searched": {"PET-MAD": {"starts": 19, "forms": 1, "paths": 5}, "r²SCAN": {"forms": 1, "paths": 1}}, "forms": [{"form": "A", "O": {"neighbours_A": {"Al": [1.86, 1.86, 1.86, 1.87]}, "next_atom_beyond_those_A": 3.32, "Voronoi_volume_A3": 10.1}, "over_the_lowest_form_eV": {"r²SCAN": 0.0}}], "lowest_form_over_the_lowest_state_of_O_here_eV": {"r²SCAN": 0.0, "PBEsol": 0.0, "RPBE": 0.0}, "main_hops": [{"hop": 1, "between_forms": ["A", "A"], "atoms_that_move_A": [["O", 2.0]], "O_at_the_top": {"neighbours_A": {"Al": [1.8, 1.8, 2.08, 2.08]}, "next_atom_beyond_those_A": 2.84, "Voronoi_volume_A3": 9.9}, "top_over_its_two_ends_eV": {"r²SCAN": [1.24, 1.24]}, "top_over_the_lowest_form_eV": {"r²SCAN": 1.24}}], "lowest_route_in_any_direction": {"hops_in_a_repeat": 2, "repeat_A": 2.83, "highest_hop": 1, "migration_barrier_eV": {"r²SCAN": 1.24, "PBEsol": 1.04, "RPBE": 1.01}}}], "at_the_interface": [{"defect": "O on a site", "searched": {"PET-MAD": {"starts": 25, "forms": 9}, "r²SCAN": {"forms": 3}}, "forms": [{"form": "A", "O": {"height_A": -2.82, "neighbours_A": {"Al": [1.79, 1.81, 1.83]}, "next_atom_beyond_those_A": 3.16, "Voronoi_volume_A3": 14.4, "from_the_nearest_Al_site_A": 1.59}, "over_the_lowest_form_eV": {"r²SCAN": 0.0}}], "lowest_form_over_the_lowest_state_of_O_here_eV": {"r²SCAN": 0.38, "PBEsol": 0.53, "RPBE": 0.34}}, {"defect": "O as an interstitial", "searched": {"PET-MAD": {"starts": 127, "forms": 46, "paths": 736}, "r²SCAN": {"forms": 14, "paths": 8, "further_tops_looked_at": 93}}, "forms": [{"form": "A", "O": {"height_A": -2.81, "neighbours_A": {"Al": [1.83, 1.87, 1.89, 1.93]}, "next_atom_beyond_those_A": 3.27, "Voronoi_volume_A3": 10.5}, "over_the_lowest_form_eV": {"r²SCAN": 0.0}}, {"form": "B", "O": {"height_A": -2.87, "neighbours_A": {"Al": [1.85, 1.86, 1.9, 1.94]}, "next_atom_beyond_those_A": 3.11, "Voronoi_volume_A3": 10.4}, "over_the_lowest_form_eV": {"r²SCAN": 0.33}}, {"form": "C", "O": {"height_A": -2.78, "neighbours_A": {"Al": [1.82, 1.85, 1.93, 1.98]}, "next_atom_beyond_those_A": 3.02, "Voronoi_volume_A3": 10.5}, "over_the_lowest_form_eV": {"r²SCAN": 0.43}}, {"form": "D", "O": {"height_A": -2.79, "neighbours_A": {"Al": [1.84, 1.85, 1.87, 2.01]}, "next_atom_beyond_those_A": 3.09, "Voronoi_volume_A3": 10.4}, "over_the_lowest_form_eV": {"r²SCAN": 0.44}}, {"form": "E", "O": {"height_A": -1.97, "neighbours_A": {"Al": [1.81, 1.89, 1.89, 1.89]}, "next_atom_beyond_those_A": 3.23, "Voronoi_volume_A3": 10.3}, "over_the_lowest_form_eV": {"r²SCAN": 0.55}}, {"form": "F", "O": {"height_A": -2.27, "neighbours_A": {"Al": [1.85, 1.9, 1.91, 2.07]}, "next_atom_beyond_those_A": 2.89, "Voronoi_volume_A3": 10.2}, "over_the_lowest_form_eV": {"r²SCAN": 1.01}}, {"form": "G", "O": {"height_A": -2.99, "neighbours_A": {"Al": [1.84, 1.84, 1.84]}, "next_atom_beyond_those_A": 2.62, "Voronoi_volume_A3": 11.0}, "over_the_lowest_form_eV": {"r²SCAN": 1.05}}], "lowest_form_over_the_lowest_state_of_O_here_eV": {"r²SCAN": 0.0, "PBEsol": 0.0, "RPBE": 0.0}, "main_hops": [{"hop": 1, "between_forms": ["F", "E"], "atoms_that_move_A": [["O", 1.0]], "O_at_the_top": {"height_A": -2.27, "neighbours_A": {"Al": [1.85, 1.9, 1.91, 2.07]}, "next_atom_beyond_those_A": 2.89, "Voronoi_volume_A3": 10.2}, "top": "Its higher end, as no barrier was found between the two.", "top_over_its_two_ends_eV": {"r²SCAN": [0.0, 0.46]}, "top_over_the_lowest_form_eV": {"r²SCAN": 1.01}}, {"hop": 2, "between_forms": ["B", "C"], "atoms_that_move_A": [["O", 2.28]], "O_at_the_top": {"height_A": -2.53, "neighbours_A": {"Al": [1.88, 1.9, 1.94, 2.17, 2.4]}, "next_atom_beyond_those_A": 2.91, "Voronoi_volume_A3": 10.2}, "top_over_its_two_ends_eV": {"r²SCAN": [0.68, 0.58]}, "top_over_the_lowest_form_eV": {"r²SCAN": 1.01}}, {"hop": 3, "between_forms": ["C", "G"], "atoms_that_move_A": [["O", 2.27]], "O_at_the_top": {"height_A": -2.95, "neighbours_A": {"Al": [1.84, 1.85, 1.86]}, "next_atom_beyond_those_A": 2.48, "Voronoi_volume_A3": 10.9}, "top_over_its_two_ends_eV": {"r²SCAN": [0.62, 0.0]}, "top_over_the_lowest_form_eV": {"r²SCAN": 1.05}}, {"hop": 4, "between_forms": ["D", "F"], "atoms_that_move_A": [["O", 1.17]], "O_at_the_top": {"height_A": -2.49, "neighbours_A": {"Al": [1.82, 1.86, 1.97]}, "next_atom_beyond_those_A": 2.25, "Voronoi_volume_A3": 10.3}, "top_over_its_two_ends_eV": {"r²SCAN": [0.64, 0.07]}, "top_over_the_lowest_form_eV": {"r²SCAN": 1.08}}], "lowest_route_along_[-101]": {"hops_in_a_repeat": 10, "repeat_A": {"[-101]": 7.06, "[1-21]": 7.34}, "highest_hop": 4, "migration_barrier_eV": {"r²SCAN": 1.08, "PBEsol": 0.95, "RPBE": 0.95}}, "lowest_route_along_[1-21]": {"hops_in_a_repeat": 10, "repeat_A": {"[-101]": 7.06, "[1-21]": 7.34}, "highest_hop": 4, "migration_barrier_eV": {"r²SCAN": 1.08, "PBEsol": 0.95, "RPBE": 0.95}}}], "result": {"in the perfect crystal": {"carried_in_r²SCAN_by": "O as an interstitial", "activation_energy_eV": {"r²SCAN": 1.24, "PBEsol": 1.04, "RPBE": 1.01}}, "along [-101]": {"carried_in_r²SCAN_by": "O as an interstitial", "activation_energy_eV": {"r²SCAN": 1.08, "PBEsol": 0.95, "RPBE": 0.95}}, "along [1-21]": {"carried_in_r²SCAN_by": "O as an interstitial", "activation_energy_eV": {"r²SCAN": 1.08, "PBEsol": 0.95, "RPBE": 0.95}}, "segregation_energy_eV_negative_if_bound": {"r²SCAN": -0.44, "PBEsol": -0.43, "RPBE": -0.41}, "easiest_top_over_the_lowest_state_in_the_perfect_crystal_eV": {"r²SCAN": 0.64, "PBEsol": 0.52, "RPBE": 0.54}, "easiest_direction_less_the_perfect_crystal_eV": {"r²SCAN": -0.15, "PBEsol": -0.09, "RPBE": -0.06}, "agreement": "The methods agree on the sign. In r²SCAN, PBEsol and RPBE the activation energy is lower along the interface. They span 0.09 eV, or 60% of the largest.", "with_the_segregation_energy_counted": {"about": "That difference plus the segregation energy is the change in the activation energy of the flux of O, while it's dilute and in equilibrium with the perfect crystal. A strongly bound one soon fills its sites, and then gains less.", "easiest_direction_less_the_perfect_crystal_eV": {"r²SCAN": -0.59, "PBEsol": -0.52, "RPBE": -0.47}, "agreement": "The methods agree on the sign. In r²SCAN, PBEsol and RPBE that flux has a lower activation energy along the interface. They span 0.12 eV, or 20% of the largest."}, "log10_rates": {"about": "The common logarithm of (kT/h) exp(−E/kT), per second, with that activation energy as E. The prefactor is assumed, and entropies and correlation are left out, so it may be off by a few powers of ten.", "at_100_C": {"easiest direction": {"r²SCAN": -1.7, "PBEsol": 0.1, "RPBE": 0.1, "spread": 1.8}, "perfect crystal": {"r²SCAN": -3.9, "PBEsol": -1.2, "RPBE": -0.8, "spread": 3.1}}, "at_400_C": {"easiest direction": {"r²SCAN": 5.1, "PBEsol": 6.0, "RPBE": 6.0, "spread": 0.9}, "perfect crystal": {"r²SCAN": 3.9, "PBEsol": 5.4, "RPBE": 5.6, "spread": 1.7}}}}, "structures": {"of": "O as an interstitial, at the interface, relaxed in r²SCAN", "cell_A": [[9.8873, 2.4465, 0.0], [-7.0623, 7.3394, 0.0], [0.0, 0.0, 23.5013]], "interface_at_z_A": 11.75, "symbols": "Al Al Al Al Al Al Al Al Al Al Al Al Al N N N N N N N N N N N N Ti Ti Ti Ti Ti Ti Ti Ti Ti Ti Ti Ti Al Al Al Al Al Al Al Al Al Al Al Al Al Al Al Al Al Al Al Al Al Al Al Al Al Al Al Al Al Al Al Al Al Al Al Al Al Al Al Al Al Al Al Al Al Al Al Al Al Al Al Al Al Al Al Al Al Al Al Al Al Al Al Al Ti Ti Ti Ti Ti Ti Ti Ti Ti Ti Ti Ti N N N N N N N N N N N N Ti Ti Ti Ti Ti Ti Ti Ti Ti Ti Ti Ti N N N N N N N N N N N N Ti Ti Ti Ti Ti Ti Ti Ti Ti Ti Ti Ti O", "lowest_form_A": [[5.38, 4.9, 22.44], [3.92, 7.62, 22.59], [9.14, 2.45, 22.59], [-1.91, 2.46, 22.46], [-3.24, 4.95, 22.46], [-4.95, 7.61, 22.44], [0.88, 2.62, 22.44], [-0.42, 4.86, 22.46], [-1.95, 7.2, 22.44], [3.79, 2.46, 22.42], [2.73, 5.01, 22.44], [1.13, 7.11, 22.59], [6.52, 2.1, 22.44], [-0.23, 4.52, 18.96], [-3.74, 8.15, 19.0], [2.59, 3.69, 19.0], [1.87, 6.55, 19.01], [-0.93, 7.37, 18.99], [5.45, 2.89, 19.0], [4.73, 5.71, 18.99], [8.29, 2.08, 19.01], [-2.31, 2.47, 18.96], [-3.04, 5.29, 18.96], [-5.85, 6.09, 19.01], [0.51, 1.65, 18.99], [-0.65, 2.91, 20.14], [-4.19, 6.48, 20.17], [2.17, 2.04, 20.16], [1.37, 4.91, 20.17], [-1.44, 5.74, 20.14], [4.96, 1.28, 20.16], [4.23, 4.07, 20.16], [0.68, 7.84, 20.14], [7.12, 3.33, 20.17], [-3.5, 3.64, 20.14], [3.51, 6.87, 20.14], [-6.95, 7.36, 20.14], [6.61, 4.1, 1.27], [5.22, 6.6, 1.3], [-6.11, 6.63, 1.34], [-0.45, 1.68, 1.28], [-1.84, 4.13, 1.28], [-3.28, 6.61, 1.27], [2.38, 1.72, 1.28], [1.02, 4.14, 1.26], [-0.42, 6.56, 1.29], [5.19, 1.68, 1.28], [3.83, 4.13, 1.28], [2.45, 6.57, 1.34], [0.94, 8.98, 1.35], [-4.65, 5.81, 3.58], [1.0, 0.92, 3.6], [-0.41, 3.35, 3.57], [-1.84, 5.8, 3.56], [-3.24, 8.26, 3.59], [2.41, 3.34, 3.6], [0.99, 5.78, 3.59], [-0.45, 8.24, 3.6], [5.22, 3.35, 3.59], [3.82, 5.78, 3.6], [2.4, 8.25, 3.61], [8.04, 3.36, 3.58], [6.64, 5.8, 3.56], [-3.24, 5.01, 5.89], [-4.64, 7.46, 5.9], [1.0, 2.57, 5.91], [-0.45, 5.01, 5.87], [-1.85, 7.45, 5.9], [3.83, 2.57, 5.95], [2.42, 5.02, 5.9], [0.98, 7.46, 5.86], [6.64, 2.57, 5.88], [5.26, 5.02, 5.89], [3.84, 7.46, 5.86], [9.47, 2.58, 5.87], [-1.82, 2.58, 5.88], [-1.84, 4.21, 8.26], [-3.22, 6.66, 8.23], [2.38, 1.72, 8.26], [0.92, 4.27, 8.15], [-0.39, 6.63, 8.17], [5.25, 1.71, 8.23], [3.99, 4.3, 8.19], [2.45, 6.7, 8.1], [0.98, 9.08, 8.1], [6.68, 4.2, 8.2], [5.27, 6.73, 8.22], [-6.09, 6.68, 8.13], [-0.46, 1.78, 8.19], [-0.3, 4.55, 10.64], [-3.71, 8.08, 10.65], [2.55, 3.67, 10.77], [1.81, 6.54, 10.66], [-0.93, 7.41, 10.66], [5.48, 2.96, 10.63], [4.7, 5.72, 10.65], [-5.86, 6.03, 10.68], [8.3, 2.08, 10.68], [-2.28, 2.49, 10.63], [-3.05, 5.28, 10.63], [0.53, 1.52, 10.66], [-4.22, 6.53, 12.87], [-0.68, 2.86, 12.86], [-1.4, 5.73, 12.87], [4.96, 1.25, 12.86], [2.14, 2.03, 12.86], [1.41, 4.91, 12.86], [0.72, 7.76, 12.87], [4.25, 4.09, 12.85], [3.54, 6.94, 12.88], [0.02, 0.0, 12.88], [7.08, 3.28, 12.87], [-3.52, 3.68, 12.87], [-2.57, 6.95, 14.03], [0.96, 3.27, 14.02], [0.25, 6.13, 14.03], [6.61, 1.65, 14.03], [3.78, 2.46, 14.03], [3.07, 5.31, 14.03], [2.37, 8.16, 14.04], [5.9, 4.5, 14.03], [-4.7, 4.9, 14.03], [1.67, 0.41, 14.04], [-1.16, 1.24, 14.03], [-1.86, 4.09, 14.02], [-3.04, 5.31, 15.24], [0.49, 1.64, 15.24], [-0.22, 4.5, 15.24], [-0.92, 7.36, 15.24], [3.32, 0.83, 15.24], [2.61, 3.68, 15.24], [1.9, 6.54, 15.25], [5.43, 2.87, 15.24], [4.72, 5.72, 15.24], [-5.87, 6.12, 15.25], [8.26, 2.05, 15.25], [-2.33, 2.46, 15.24], [-1.39, 5.73, 16.5], [2.14, 2.05, 16.51], [1.43, 4.91, 16.51], [0.72, 7.77, 16.51], [4.96, 1.24, 16.51], [4.25, 4.09, 16.51], [3.54, 6.94, 16.51], [7.08, 3.28, 16.51], [-3.52, 3.68, 16.5], [-4.22, 6.53, 16.51], [0.03, 0.01, 16.51], [-0.68, 2.87, 16.5], [-1.86, 4.09, 17.76], [-5.38, 7.75, 17.78], [0.97, 3.27, 17.77], [0.26, 6.14, 17.78], [-2.57, 6.95, 17.78], [3.79, 2.46, 17.78], [3.07, 5.31, 17.78], [6.62, 1.66, 17.78], [5.9, 4.5, 17.77], [-4.7, 4.9, 17.78], [2.38, 8.17, 17.79], [-1.15, 1.24, 17.78], [2.47, 3.51, 8.94]], "top_of_the_easiest_route_A": [[5.38, 4.9, 22.44], [3.92, 7.62, 22.59], [9.14, 2.45, 22.59], [-1.91, 2.46, 22.46], [-3.24, 4.95, 22.46], [-4.95, 7.61, 22.44], [0.88, 2.62, 22.44], [-0.42, 4.86, 22.46], [-1.95, 7.2, 22.44], [3.79, 2.46, 22.42], [2.73, 5.01, 22.44], [1.13, 7.11, 22.59], [6.52, 2.1, 22.44], [-0.23, 4.52, 18.96], [-3.74, 8.15, 19.0], [2.59, 3.69, 19.0], [1.87, 6.55, 19.01], [-0.93, 7.37, 18.99], [5.45, 2.89, 19.0], [4.73, 5.71, 18.99], [8.29, 2.08, 19.01], [-2.31, 2.47, 18.96], [-3.04, 5.29, 18.96], [-5.85, 6.09, 19.01], [0.51, 1.65, 18.99], [-0.65, 2.91, 20.14], [-4.19, 6.48, 20.17], [2.17, 2.04, 20.16], [1.37, 4.91, 20.17], [-1.44, 5.74, 20.14], [4.96, 1.28, 20.16], [4.23, 4.07, 20.16], [0.68, 7.84, 20.14], [7.12, 3.33, 20.17], [-3.5, 3.64, 20.14], [3.51, 6.87, 20.14], [-6.95, 7.36, 20.14], [6.6, 4.15, 1.28], [5.22, 6.64, 1.3], [-6.13, 6.68, 1.33], [-0.47, 1.73, 1.29], [-1.85, 4.17, 1.29], [-3.3, 6.65, 1.26], [2.36, 1.76, 1.27], [1.0, 4.18, 1.26], [-0.44, 6.61, 1.28], [5.17, 1.72, 1.29], [3.82, 4.17, 1.29], [2.43, 6.62, 1.35], [0.92, 9.03, 1.36], [-4.69, 5.89, 3.56], [0.97, 1.0, 3.61], [-0.44, 3.41, 3.6], [-1.86, 5.87, 3.57], [-3.29, 8.33, 3.6], [2.37, 3.41, 3.61], [0.96, 5.85, 3.58], [-0.48, 8.31, 3.61], [5.18, 3.42, 3.6], [3.8, 5.86, 3.59], [2.38, 8.32, 3.61], [8.01, 3.42, 3.6], [6.62, 5.86, 3.57], [-3.34, 5.13, 5.81], [-4.71, 7.59, 5.94], [0.93, 2.69, 5.99], [-0.45, 5.1, 5.87], [-1.9, 7.55, 5.91], [3.76, 2.66, 5.96], [2.41, 5.11, 5.88], [0.95, 7.54, 5.87], [6.58, 2.65, 5.89], [5.19, 5.1, 5.9], [3.8, 7.56, 5.87], [9.43, 2.68, 5.89], [-1.88, 2.66, 5.9], [-2.02, 4.45, 8.03], [-3.31, 6.8, 8.25], [2.3, 1.94, 8.33], [1.16, 4.45, 8.19], [-0.4, 6.73, 8.14], [5.18, 1.79, 8.25], [3.87, 4.34, 8.27], [2.46, 6.85, 8.12], [0.94, 9.2, 8.1], [6.54, 4.27, 8.19], [5.2, 6.83, 8.22], [-6.14, 6.86, 8.18], [-0.55, 1.95, 8.29], [-0.25, 4.54, 10.7], [-3.66, 8.16, 10.64], [2.54, 3.67, 10.62], [1.82, 6.52, 10.66], [-0.93, 7.38, 10.65], [5.49, 2.93, 10.64], [4.71, 5.7, 10.63], [-5.86, 6.0, 10.66], [8.28, 2.06, 10.69], [-2.29, 2.44, 10.63], [-3.12, 5.37, 10.65], [0.61, 1.41, 10.67], [-4.22, 6.54, 12.87], [-0.67, 2.84, 12.88], [-1.4, 5.72, 12.86], [4.97, 1.23, 12.86], [2.15, 2.04, 12.86], [1.44, 4.89, 12.86], [0.73, 7.75, 12.87], [4.25, 4.08, 12.85], [3.55, 6.92, 12.87], [0.03, -0.02, 12.89], [7.08, 3.26, 12.87], [-3.51, 3.68, 12.84], [-2.57, 6.94, 14.03], [0.97, 3.26, 14.02], [0.25, 6.12, 14.03], [6.62, 1.64, 14.03], [3.79, 2.45, 14.03], [3.08, 5.3, 14.03], [2.37, 8.15, 14.04], [5.9, 4.49, 14.02], [-4.69, 4.89, 14.02], [1.67, 0.41, 14.04], [-1.15, 1.21, 14.03], [-1.86, 4.08, 14.01], [-3.04, 5.3, 15.24], [0.5, 1.64, 15.25], [-0.21, 4.49, 15.24], [-0.92, 7.35, 15.24], [3.32, 0.82, 15.25], [2.61, 3.68, 15.24], [1.9, 6.53, 15.25], [5.44, 2.86, 15.24], [4.73, 5.71, 15.24], [-5.86, 6.12, 15.25], [8.26, 2.05, 15.25], [-2.33, 2.45, 15.24], [-1.39, 5.72, 16.5], [2.15, 2.04, 16.51], [1.43, 4.9, 16.51], [0.73, 7.76, 16.51], [4.97, 1.24, 16.51], [4.26, 4.09, 16.51], [3.55, 6.94, 16.51], [7.09, 3.28, 16.51], [-3.51, 3.68, 16.5], [-4.21, 6.53, 16.51], [0.03, 0.01, 16.51], [-0.68, 2.86, 16.5], [-1.86, 4.09, 17.76], [-5.38, 7.75, 17.78], [0.97, 3.27, 17.77], [0.26, 6.14, 17.78], [-2.57, 6.95, 17.78], [3.79, 2.46, 17.78], [3.07, 5.31, 17.78], [6.62, 1.66, 17.78], [5.9, 4.5, 17.77], [-4.69, 4.9, 17.78], [2.38, 8.17, 17.79], [-1.15, 1.23, 17.78], [-0.96, 3.62, 9.26]]}, "run_times": ["search for forms and paths on the learned potential PET-MAD, 19 runs (108 to 162 atoms): 2 to 2,204 s each on 8 vCPUs (AMD EPYC, Intel Xeon).", "search for forms and paths on the learned potential PET-MAD (162 atoms): 6,955 s on 16 vCPUs (Intel Xeon).", "force constants on the learned potential PET-MAD, from which DFT's optimiser starts, 12 runs (161 to 162 atoms): 51 to 177 s each on 8 vCPUs (AMD EPYC, Intel Xeon).", "r²SCAN relaxations of forms, paths and saddles in the DFT code, 19 runs (161 to 162 atoms): 14 to 204 s each on one H100.", "r²SCAN single point, with a search for lower electronic states, in the DFT code, 11 runs (161 to 162 atoms): 39 to 54 s each on one H100.", "PBEsol stresses of the perfect crystal, for its lattice, in the DFT code (1 atoms): 4 s on 16 vCPUs (AMD EPYC).", "PBEsol single point, with a search for lower electronic states, in the DFT code, 5 runs (161 to 162 atoms): 21 to 27 s each on one H100.", "RPBE stresses of the perfect crystal, for its lattice, in the DFT code (1 atoms): 4 s on 16 vCPUs (AMD EPYC).", "RPBE single point, with a search for lower electronic states, in the DFT code, 5 runs (161 to 162 atoms): 23 to 39 s each on one H100.", "r²SCAN single point, with a search for lower electronic states, in the DFT code, 2 runs (108 to 161 atoms): 71 to 501 s each on 16 vCPUs (AMD EPYC).", "r²SCAN relaxations of forms, paths and saddles in the DFT code, 3 runs (108 to 109 atoms): 75 to 111 s each on 8 vCPUs (AMD EPYC).", "PBEsol single point, with a search for lower electronic states, in the DFT code (108 atoms): 12 s on one H200.", "RPBE single point, with a search for lower electronic states, in the DFT code (108 atoms): 12 s on one H200.", "r²SCAN single point, with a search for lower electronic states, in the DFT code, 3 runs (108 to 109 atoms): 133 to 138 s each on 8 vCPUs (AMD EPYC).", "PBEsol single point, with a search for lower electronic states, in the DFT code, 3 runs (108 to 109 atoms): 65 to 68 s each on 8 vCPUs (AMD EPYC).", "RPBE single point, with a search for lower electronic states, in the DFT code, 3 runs (108 to 109 atoms): 69 to 82 s each on 8 vCPUs (AMD EPYC)."]}